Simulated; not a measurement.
{"formula": "Na2Pd3O4", "space_group": "Immm", "property": "spin–orbit splittings at the band edges", "method": {"name": "r²SCAN with spin–orbit coupling", "program": "dft", "known_error": "In our tests on 11 semiconductors with no atom heavier than tellurium, r²SCAN's split-off energies were typically 5% under the measured ones (in Carrier and Wei, arXiv:cond-mat/0403409), while its gaps are usually too narrow, and its spin splittings have had only one test against measurement (Sakano et al., arXiv:1205.3005)."}, "notes": ["The bands, and so the gap, were made self-consistent with spin–orbit coupling, with no atom moved.", "The crystal has an inversion, which with time reversal keeps every level twofold, so no band's spins are split.", "Coordinates of k are in the reciprocal axes of the conventional cell."], "caution": "The crystal's structure or ground state is in some doubt; see the notes after the results.", "structure": {"cell": {"a": 3.056, "b": 5.467, "c": 13.136}, "sites": [["Na", "4i", 0, 0, 0.2018], ["Pd", "2b", 0, 0.5, 0.5], ["Pd", "4j", 0.5, 0, 0.3932], ["O", "8l", 0, 0.2464, 0.3842]], "relaxed_in": "r²SCAN", "starting_structure": "a calculated one from the Materials Project"}, "values": {"r²SCAN_gap_without_the_coupling_eV": 0.58, "r²SCAN_gap_with_the_coupling_eV": 0.58, "valence_top_at": "zone-boundary point k = (0.5, 0, 0.5)", "conduction_bottom_at": "near k = (0.47, 0, 0)", "valence_spin_splitting_meV": 0, "valence_spin_splitting_coefficient_α_eV_Å": 0, "conduction_spin_splitting_meV": 0, "conduction_spin_splitting_coefficient_α_eV_Å": 0}, "ground_state": {"method": "r²SCAN", "program": "dft", "energy_above_hull_meV_per_atom": 0, "magnetic_order": "none"}, "notes_on_the_results": {"notes": ["Without the coupling, neither edge is a threefold level that lies clear of the other bands, so no split-off energy is given.", "The remaining notes are on the crystal's structure and ground state.", "In our tests on compounds of Rh, Ir, Pd, Pt or Au with oxygen or a halogen, so narrow a gap in r²SCAN was typically 45 to 65% narrower than HSE06's, which may itself be too wide."]}, "run_times": {"this_property": ["r²SCAN+SOC single point with band energies (9 atoms, 135 k-points, with a search for the band edges over many further k-points): 8 s on 16 vCPUs (AMD EPYC)."]}}